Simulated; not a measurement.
{"material": "amorphous SiO₂/largely crystalline HfO₂ with an oxide layer of 75% Sr and 25% Sn", "family": "dipole layers between amorphous silica and largely crystalline hafnia", "design": {"dopant": "Sr", "codopant": "Sn", "share": 25}, "added_cations_1e14_per_cm2": {"Sn": 1.81, "Sr": 5.44}, "method": "Learned potentials made this structure. NEP89 quenched the two films, and PET-MAD relaxed them, and then, with every mass set to 25 u, melted the middle of the stack at 5000 K, held it at 3200 K for 4.5 ps, cooled it to 1400 K in 9 ps and then to 100 K, and relaxed it. r²SCAN at 500 eV (PAW, Γ point, dipole correction) then relaxed it for up to 12 steps, towards 0.12 eV/Å. Atoms tagged 0 stayed where the potentials put them, and those tagged 2 moved as one body. The undoped stacks' and crystalline oxides' values were calculated beforehand in the DFT code, with the same PAW files. A threshold shift is the vacuum step of a blank, which is the same stack with a layer of HfO₂, less this stack's.", "check_against_measurements": "This method missed its check: for six elements, differences between mean shifts were 0.32 V off, where 0.25 was allowed and predicting no change gives 0.44. That supports a large change's direction, and not its size. The other quantities are unchecked. No measured shift was compared for Sn. Measured with Sr alone, in other stacks: the most negative of five caps of unknown dose (Kirsch et al., Applied Physics Letters, 2008), whose shifts were 0.25 to 0.6 V in size (Sivasubramani et al., VLSI Symposium 2007).", "limits": "There is no silicon channel, gate metal or fixed charge, and the layer was put at the interface by hand. The potentials have no explicit long-range electrostatics. PET-MAD's energies favour large dipoles more than r²SCAN's do, so it probably exaggerates differences between layers. The slab's free faces can set its gap. The melt's height is fixed by an assumed volume for each oxide, which the added thickness mostly repeats.", "note": "This is one small glass. Its step scatters from glass to glass by 0.6 to 1.2 V, depending on the layer, so only the mean of many is a prediction. A state's shares are as the DFT code divides it among the atoms, and another division would give other shares.", "zero_of_the_shifts": "The blank only adds HfO₂ to HfO₂, which should shift nothing, yet its vacuum step lies 0.26 ± 0.05 V from that of the stack with no layer, for an unknown cause. So the zero of these shifts is unsure by about that much, and those from the blank were mostly more negative than the measured ones.", "threshold_shift_of_all_cells_V": {"mean": -0.89, "standard_error": 0.088, "cells": 121, "mean_from_the_stack_with_no_layer": -0.623}, "r2SCAN": {"vacuum_step_hafnia_less_silica_eV": 0.219, "slab_gap_eV": 3.38, "highest_filled_state_shares": {"O": 0.95, "Si": 0.0, "Hf": 0.04, "Sn": 0.0, "Sr": 0.01}, "lowest_empty_state_shares": {"O": 0.6, "Si": 0.08, "Hf": 0.0, "Sn": 0.28, "Sr": 0.03}, "threshold_shift_V": -1.637, "largest_force_left_eV_per_angstrom": 0.118, "dopants": {"Sn": {"effective_coordination_number": 5.34, "oxygen_bond_angstrom": 2.043, "share_of_its_oxygens_on_Si": 0.45, "share_of_its_oxygens_on_Hf": 0.55}, "Sr": {"effective_coordination_number": 5.45, "oxygen_bond_angstrom": 2.534, "share_of_its_oxygens_on_Si": 0.61, "share_of_its_oxygens_on_Hf": 0.48}}, "Si_O_Si_bridges": 44, "oxygens_on_one_Si": 10, "O_O_bonds": 0}, "structure_from_the_learned_potentials": {"cell_angstrom": [10.5, 10.5, 29.0], "elements": "O O O O O O Si O O O O O Si Si O O Si O O Si O O Si Si O O O Si O Si Si O O O O O Si O O O Si O O Si Si Si O Si Si Si Si Si O O Si Si O O O O O Si O O Si O O O O O O O Hf O Hf Hf O Hf Hf Hf O Hf O O O O O O O Hf Hf O Hf Hf O O O O Hf O O O Hf O O O O Hf O O O O O Hf O O O Hf Hf Hf O Hf O O O Hf Hf O O O O O O O O O O Hf Hf O O O Hf O O Sn Sr Sr O Sr O Sr O O Sr O O O O O Sr Sn", "tags": "110111010000111101000011111101010110011010100010111110011111100110000001211121212222122121212111212211212112111221112111122221221122122221211122111111111111111111", "positions_angstrom": [[6.423, 3.364, 11.199], [5.645, 2.909, 15.019], [5.738, 10.232, 6.174], [7.642, 8.645, 12.467], [0.642, 5.713, 13.878], [3.907, 0.305, 10.693], [6.43, 6.566, 7.402], [4.387, 5.001, 10.344], [1.25, 0.537, 7.287], [0.655, 1.933, 5.167], [3.642, 8.702, 6.612], [6.142, 5.999, 8.924], [5.114, 0.312, 11.791], [4.958, 6.482, 9.949], [10.068, 1.35, 8.962], [3.018, 2.673, 14.291], [0.728, 7.141, 7.803], [4.715, 2.578, 9.619], [9.621, 7.134, 5.256], [8.644, 1.46, 8.141], [10.139, 5.967, 7.56], [3.02, 0.403, 5.494], [4.752, 3.59, 11.11], [9.898, 5.728, 12.83], [5.16, 9.417, 12.576], [9.146, 4.282, 12.792], [10.399, 6.229, 11.381], [0.88, 6.962, 14.931], [0.461, 9.756, 5.061], [6.113, 8.081, 12.574], [0.999, 1.764, 8.324], [4.842, 4.059, 12.812], [2.16, 6.698, 7.151], [0.935, 7.318, 9.351], [6.474, 0.698, 10.986], [4.944, 6.432, 6.688], [1.363, 0.512, 5.67], [7.769, 2.302, 9.215], [1.905, 0.134, 13.089], [7.773, 0.113, 7.915], [3.807, 1.28, 9.388], [8.379, 9.39, 5.745], [7.925, 8.994, 14.961], [7.14, 9.61, 6.802], [4.124, 10.233, 6.551], [3.674, 7.267, 7.323], [4.925, 1.389, 13.009], [10.28, 2.947, 6.151], [1.214, 7.168, 10.936], [1.115, 9.242, 12.99], [9.764, 2.806, 12.444], [7.292, 2.09, 10.753], [1.754, 8.21, 14.134], [0.056, 8.493, 7.208], [9.87, 8.713, 5.755], [4.602, 2.81, 13.834], [0.534, 2.946, 11.419], [10.002, 9.366, 13.29], [3.187, 2.941, 11.471], [0.06, 2.2, 13.741], [8.548, 1.964, 11.809], [9.252, 5.818, 6.204], [8.962, 2.128, 6.689], [5.6, 7.234, 11.238], [8.755, 8.312, 13.716], [9.746, 4.379, 5.56], [3.961, 7.389, 8.918], [6.796, 8.162, 7.465], [7.65, 5.815, 6.61], [4.055, 0.388, 8.045], [0.745, 3.134, 7.467], [2.248, 1.876, 9.29], [5.19, 6.757, 22.408], [7.445, 7.481, 18.066], [5.268, 0.4, 18.706], [6.748, 7.755, 16.17], [5.189, 2.873, 23.882], [6.874, 8.269, 19.84], [3.44, 4.169, 23.512], [1.731, 0.454, 18.602], [1.69, 2.874, 23.884], [6.941, 9.42, 23.509], [10.44, 0.391, 22.123], [6.94, 2.92, 21.927], [6.782, 4.817, 18.259], [5.192, 8.126, 23.88], [5.19, 0.066, 23.934], [5.162, 1.733, 20.29], [3.438, 2.919, 21.927], [1.586, 5.813, 18.359], [3.44, 9.42, 23.509], [10.11, 9.856, 18.573], [6.938, 4.17, 23.512], [10.416, 3.26, 19.757], [1.689, 9.465, 20.027], [1.635, 4.34, 19.882], [3.44, 0.392, 22.12], [8.71, 4.375, 19.67], [8.688, 6.756, 22.41], [10.443, 8.17, 21.923], [3.507, 9.762, 18.327], [8.697, 1.884, 20.238], [10.44, 9.417, 23.511], [1.712, 1.776, 20.306], [3.441, 5.642, 22.123], [7.997, 5.988, 16.095], [3.238, 4.465, 17.942], [1.689, 6.756, 22.407], [0.112, 1.91, 18.294], [3.306, 7.057, 18.319], [9.984, 7.701, 15.151], [8.69, 8.125, 23.881], [8.689, 0.066, 23.939], [6.866, 3.301, 19.734], [10.36, 7.022, 18.268], [3.439, 1.753, 18.304], [10.441, 2.917, 21.93], [8.68, 0.863, 18.4], [10.49, 8.275, 19.81], [3.348, 3.122, 19.764], [1.721, 0.351, 16.626], [5.191, 1.506, 22.409], [3.441, 8.169, 21.925], [1.69, 5.315, 23.935], [5.189, 5.316, 23.936], [8.675, 5.722, 17.936], [1.69, 1.506, 22.411], [8.691, 2.875, 23.884], [7.274, 10.046, 19.035], [5.02, 4.268, 19.908], [8.686, 5.316, 23.938], [6.938, 5.642, 22.122], [1.62, 6.959, 20.222], [6.943, 8.17, 21.924], [1.689, 8.124, 23.878], [6.942, 0.394, 22.122], [1.691, 0.065, 23.937], [3.426, 8.379, 19.831], [10.439, 4.17, 23.514], [5.742, 9.514, 16.719], [5.255, 6.954, 20.057], [8.681, 7.366, 20.338], [8.692, 1.507, 22.413], [10.438, 5.642, 22.124], [5.177, 6.57, 16.523], [4.92, 5.647, 18.306], [1.702, 2.876, 16.395], [6.792, 5.002, 14.196], [0.026, 4.532, 17.798], [3.452, 8.494, 16.213], [2.483, 6.329, 11.247], [1.93, 4.442, 9.975], [8.61, 0.99, 16.482], [8.704, 6.674, 13.331], [10.237, 10.004, 15.824], [1.717, 6.517, 16.214], [1.194, 8.67, 11.501], [6.75, 1.93, 18.265], [5.943, 7.323, 14.001], [5.156, 9.478, 20.146], [6.707, 0.696, 15.199], [1.892, 2.072, 12.733]]}, "structure_after_r2SCAN": {"cell_angstrom": [10.5, 10.5, 29.0], "elements": "O O O O O O Si O O O O O Si Si O O Si O O Si O O Si Si O O O Si O Si Si O O O O O Si O O O Si O O Si Si Si O Si Si Si Si Si O O Si Si O O O O O Si O O Si O O O O O O O Hf O Hf Hf O Hf Hf Hf O Hf O O O O O O O Hf Hf O Hf Hf O O O O Hf O O O Hf O O O O Hf O O O O O Hf O O O Hf Hf Hf O Hf O O O Hf Hf O O O O O O O O O O Hf Hf O O O Hf O O Sn Sr Sr O Sr O Sr O O Sr O O O O O Sr Sn", "tags": "110111010000111101000011111101010110011010100010111110011111100110000001211121212222122121212111212211212112111221112111122221221122122221211122111111111111111111", "positions_angstrom": [[6.344, 3.515, 11.087], [5.412, 3.175, 14.981], [5.738, 10.232, 6.174], [7.514, 8.827, 12.337], [0.412, 5.988, 13.963], [3.841, 0.384, 10.656], [6.43, 6.566, 7.402], [4.28, 5.099, 10.265], [1.25, 0.537, 7.287], [0.655, 1.933, 5.167], [3.642, 8.702, 6.612], [6.142, 5.999, 8.924], [4.986, 0.468, 11.797], [4.96, 6.528, 9.925], [10.066, 1.345, 8.955], [2.825, 3.006, 14.192], [0.728, 7.141, 7.803], [4.67, 2.65, 9.56], [9.621, 7.134, 5.256], [8.644, 1.46, 8.141], [10.139, 5.967, 7.56], [3.02, 0.403, 5.494], [4.669, 3.704, 11.042], [9.701, 5.972, 12.856], [5.04, 9.565, 12.551], [8.998, 4.504, 12.8], [10.229, 6.475, 11.424], [0.649, 7.362, 14.861], [0.461, 9.756, 5.061], [6.011, 8.238, 12.489], [0.999, 1.764, 8.324], [4.762, 4.233, 12.702], [2.16, 6.698, 7.151], [0.958, 7.239, 9.353], [6.379, 0.863, 11.056], [4.944, 6.432, 6.688], [1.363, 0.512, 5.67], [7.746, 2.317, 9.187], [1.759, 0.374, 12.88], [7.773, 0.113, 7.915], [3.784, 1.339, 9.349], [8.379, 9.39, 5.745], [7.703, 9.359, 14.789], [7.14, 9.61, 6.802], [4.124, 10.233, 6.551], [3.674, 7.267, 7.323], [4.707, 1.581, 12.976], [10.28, 2.947, 6.151], [1.121, 7.268, 10.982], [0.92, 9.506, 12.828], [9.645, 3.056, 12.405], [7.214, 2.222, 10.723], [1.548, 8.507, 14.0], [0.056, 8.493, 7.208], [9.87, 8.713, 5.755], [4.415, 3.063, 13.767], [0.402, 3.211, 11.359], [9.819, 9.656, 13.093], [3.093, 3.076, 11.378], [-0.042, 2.462, 13.69], [8.456, 2.165, 11.794], [9.252, 5.818, 6.204], [8.962, 2.128, 6.689], [5.534, 7.357, 11.172], [8.6, 8.591, 13.643], [9.746, 4.379, 5.56], [3.961, 7.389, 8.918], [6.796, 8.162, 7.465], [7.65, 5.815, 6.61], [4.055, 0.388, 8.045], [0.745, 3.134, 7.467], [2.232, 1.918, 9.273], [4.698, 7.711, 22.293], [6.93, 8.335, 17.896], [4.791, 1.403, 18.687], [6.297, 8.23, 15.928], [4.697, 3.827, 23.766], [6.398, 9.186, 19.67], [2.947, 5.123, 23.396], [1.257, 1.364, 18.451], [1.198, 3.827, 23.768], [6.449, 10.374, 23.394], [9.948, 1.344, 22.008], [6.447, 3.873, 21.812], [6.326, 5.752, 18.296], [4.7, 9.079, 23.764], [4.697, 1.019, 23.818], [4.654, 2.679, 20.192], [2.945, 3.872, 21.811], [1.13, 6.668, 18.339], [2.948, 10.373, 23.394], [9.562, 10.745, 18.495], [6.445, 5.123, 23.396], [9.951, 4.121, 19.639], [1.24, 10.383, 19.834], [1.155, 5.248, 19.875], [2.948, 1.345, 22.004], [8.253, 5.279, 19.685], [8.195, 7.709, 22.294], [9.951, 9.124, 21.807], [3.155, 10.676, 18.174], [8.229, 2.76, 20.095], [9.948, 10.371, 23.395], [1.198, 2.688, 20.175], [2.949, 6.596, 22.007], [7.667, 6.558, 16.126], [2.761, 5.322, 17.932], [1.197, 7.709, 22.292], [-0.359, 2.79, 18.112], [2.86, 7.951, 18.243], [9.755, 8.129, 14.994], [8.198, 9.078, 23.765], [8.197, 1.02, 23.823], [6.426, 4.228, 19.677], [9.961, 7.971, 18.114], [2.922, 2.669, 18.18], [9.948, 3.871, 21.814], [8.181, 1.762, 18.188], [10.03, 9.188, 19.693], [2.844, 4.047, 19.675], [1.226, 1.103, 16.497], [4.699, 2.46, 22.293], [2.949, 9.122, 21.809], [1.197, 6.269, 23.819], [4.697, 6.269, 23.82], [8.236, 6.627, 18.003], [1.197, 2.459, 22.296], [8.199, 3.828, 23.769], [6.704, 10.929, 18.713], [4.533, 5.176, 19.864], [8.194, 6.269, 23.822], [6.446, 6.595, 22.006], [1.153, 7.896, 20.128], [6.451, 9.124, 21.808], [1.197, 9.078, 23.763], [6.45, 1.347, 22.006], [1.198, 1.018, 23.821], [2.99, 9.323, 19.71], [9.946, 5.123, 23.398], [5.284, 9.939, 16.072], [4.794, 7.899, 19.942], [8.199, 8.253, 20.162], [8.199, 2.46, 22.297], [9.945, 6.595, 22.008], [4.68, 7.154, 16.411], [4.44, 6.515, 18.276], [1.336, 3.672, 16.18], [6.672, 5.232, 14.362], [-0.457, 5.416, 17.854], [3.032, 9.255, 16.112], [2.322, 6.37, 11.385], [1.858, 4.603, 9.896], [8.21, 1.656, 16.263], [8.507, 6.91, 13.339], [9.808, 10.489, 15.811], [1.403, 7.041, 16.207], [1.102, 8.826, 11.381], [6.307, 2.875, 18.18], [5.824, 7.469, 13.891], [4.713, 10.428, 20.08], [6.493, 0.994, 14.839], [1.758, 2.31, 12.653]]}, "run_times": ["melt and quench of 2 cells with the learned potential PET-MAD, 64 runs (162 atoms): 2,131 to 4,715 s each on 4 vCPUs (AMD EPYC, Intel Xeon).", "r²SCAN relaxation, 127 runs (162 atoms): 116 to 2,075 s each on 16 vCPUs (AMD EPYC, Intel Xeon).", "HSE06 single point, 3 runs (162 atoms): 518 to 958 s each on 16 vCPUs (AMD EPYC)."]}